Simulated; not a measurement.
{"formula": "CdGaSbO5", "space_group": "C2/c", "property": "orbital make-up of the electronic states", "method": {"name": "r²SCAN, with Löwdin's projections of the states", "program": "our DFT code", "known_error": "In our tests on 61 crystals, our DFT code and VASP agreed within 0.05 eV on a centre and 1 point on a share nine times in ten, but another choice of orbitals often changes a share by 10 to 60% of itself, and typically moves a centre by 0.1 eV, or by 0.3 for an early metal's d and 0.7 for a metal's p."}, "notes": ["Our DFT code projects the states on free atoms' orbitals, made orthogonal by Löwdin's method, and our own script averages over energy, so counts and shares are approximate.", "A shell's centre is the mean energy of the middle 80% of its filled states, over all its element's atoms, and its marks are the means around their 10% and 90% points. Its count includes its share of the bonds, so a formally empty shell has one too.", "What a shell has below the lowest energy that is counted, as in the 2s bands of N, O and F, is left out, so its count can be short.", "In our tests against measurement (in arXiv:1505.05245 and arXiv:2007.11150), r²SCAN put the d states of Zn and Cd 1.6 to 3.2 eV too high.", "Energies are from the valence-band top, and states are counted down to −12 eV, or −17 for Cd 4d, Ga 4s and Sb 5s. A shell may have gaps between its marks, so its centre is a mean and needn't be a level. Weight in a distant band can pull a mark far out, and the centre too.", "The shares of the highest filled and the lowest empty state are means over any states that are degenerate with them. Those within 0.3 eV can differ, since a flatter band nearby can outweigh that state.", "These states are calculated without spin–orbit coupling, which would split Sb 5p.", "The remaining notes are on the crystal's structure and ground state.", "The gap of an oxide of Zn, Cd, In or tetravalent Sn in r²SCAN is often half the real one."], "caution": "Some of these results are doubtful; see the notes after them.", "structure": {"cell": {"a": 6.619, "b": 9.046, "c": 7.338, "beta": 114.31}, "sites": [["Cd", "4e", 0, 0.3361, 0.25], ["Ga", "4e", 0, 0.6862, 0.25], ["Sb", "4a", 0, 0, 0], ["O", "4e", 0, 0.0839, 0.25], ["O", "8f", 0.1177, 0.1972, 0.6147], ["O", "8f", 0.1886, 0.446, 0.9275]], "relaxed_in": "r²SCAN", "starting_structure": "a calculated one from the Alexandria database"}, "values": {"filled_shells": {"Cd 4d": {"electrons_per_atom": 9.9, "centre_eV": -6.18, "lower_mark_eV": -6.5, "upper_mark_eV": -4.9}, "Ga 4s": {"electrons_per_atom": 0.5, "centre_eV": -5.52, "lower_mark_eV": -7.8, "upper_mark_eV": -3.1}, "Ga 4p": {"electrons_per_atom": 0.8, "centre_eV": -3.32, "lower_mark_eV": -5.7, "upper_mark_eV": -1.4}, "Sb 5s": {"electrons_per_atom": 0.7, "centre_eV": -7.88, "lower_mark_eV": -9.2, "upper_mark_eV": -5.3}, "Sb 5p": {"electrons_per_atom": 1.1, "centre_eV": -4.41, "lower_mark_eV": -6.5, "upper_mark_eV": -2.3}, "O 2p": {"electrons_per_atom": 5.1, "centre_eV": -2.16, "lower_mark_eV": -5.6, "upper_mark_eV": -0.4}}, "shares_within_0.3_eV_of_the_valence_band_top_percent": {"O 2p": 95, "Cd 4d": 3, "the rest": 2}, "shares_within_0.3_eV_of_the_conduction_band_bottom_percent": {"Sb 5s": 16, "Ga 4s": 13, "O 2p": 11, "Ga 4p": 1, "the rest": 59}, "shares_of_the_highest_filled_state_percent": {"O 2p": 98, "Cd 4d": 1, "the rest": 1}, "shares_of_the_lowest_empty_state_percent": {"Sb 5s": 17, "Ga 4s": 13, "O 2p": 6, "the rest": 63}}, "ground_state": {"method": "r²SCAN", "program": "our DFT code", "energy_above_hull_meV_per_atom": 21, "magnetic_order": "none"}, "notes_on_the_results": {"notes": ["The rest of the states lies in shells that aren't named, such as most elements' outer s, or in no orbital, as between the atoms. At the conduction-band bottom it is so large that the named shells are a poor description. Most metals' empty p shells aren't projected on, so their neighbours' counts and shares take in part of that weight."]}, "run_times": {"this_property": ["Our DFT code, r²SCAN single point with density of states (16 atoms, 100 k-points, 1,089-point k-mesh for the density of states): 36 s on 16 vCPUs (Intel Xeon)."]}}